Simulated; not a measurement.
{"formula": "YSc2SnB", "space_group": "P4/mmm", "property": "electric field gradients and quadrupole couplings", "method": {"name": "r²SCAN", "program": "dft", "known_error": "In our tests on 74 crystals, 83 quadrupole couplings of various elements lay typically 10% from the measured ones, and within 25% four times in five, though small ones can be far off."}, "notes": ["The gradients are for atoms at rest. Vzz is the tensor's principal value of largest size. A coupling is the size of eQVzz/h, for the isotope's tabulated quadrupole moment Q (Stone, IAEA, INDC(NDS)-0833, 2021).", "Spin–orbit coupling is left out, which can move the gradients at and beside Sn. In our tests it moved some heavy elements' by next to nothing, and Bi's in Bi₂Se₃ by over half."], "caution": "Some of these results are doubtful; see the notes after them.", "structure": {"cell": {"a": 4.698, "c": 4.954}, "sites": [["Y", "1a", 0, 0, 0], ["Sc", "2e", 0, 0.5, 0.5], ["Sn", "1c", 0.5, 0.5, 0], ["B", "1b", 0, 0, 0.5]], "relaxed_in": "r²SCAN", "starting_structure": "a calculated one from the Alexandria database"}, "values": {"sites": {"Y": {"Vzz_1e21_V_per_m2": -21.1, "asymmetry": 0.0}, "Sc": {"Vzz_1e21_V_per_m2": -12.3, "asymmetry": 0.02, "isotope": "45Sc", "quadrupole_coupling_size_MHz": 65.4, "highest_NQR_line_MHz": 14.0}, "Sn": {"Vzz_1e21_V_per_m2": 6.18, "asymmetry": 0.0}, "B": {"Vzz_1e21_V_per_m2": 0.17, "asymmetry": 0.0, "Vzz_axis": "along c (towards a neighbouring Y)", "isotope": "11B", "quadrupole_coupling_size_MHz": 0.169, "highest_NQR_line_MHz": 0.085}}}, "ground_state": {"method": "r²SCAN", "program": "dft", "energy_above_hull_meV_per_atom": 89, "magnetic_order": "none"}, "notes_on_the_results": {"notes": ["By Löwdin's projections, B's p orbital along the axis of Vzz holds 0.96 electrons, and the two across it 1.00 each on average. These counts move charge from anions to cations, so they compare only between sites with like neighbours, and to about 0.03 electron. In our tests an imbalance of under 0.2 electron followed the gradient poorly.", "At Y, Sc and Sn, a coarser mesh of k-points may change the gradient by up to a quarter, or by 0.04 × 10²¹ V/m² where it is small."]}, "run_times": {"this_property": ["r²SCAN single point with electric field gradients, 2 runs (5 atoms): 14 s (1,694 k-points) and 20 s (3,564 k-points) on 4 vCPUs (AMD EPYC).", "r²SCAN single point (5 atoms, 810 k-points): 10 s on 4 vCPUs (AMD EPYC).", "Together these used 2.9 vCPU-minutes."]}}